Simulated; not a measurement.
{"formula": "Na6CoS4", "space_group": "P6_3mc", "property": "surface energy and band edges", "of": {"face": "(1 1 -2 0)", "termination": "Na (out of NaS), with S (out of NaS) at 0.56 Å, Na at 0.66 Å, Na2CoS2 at 2.47 Å, Na at 4.28 Å, NaS at 4.41 Å, NaS at 4.97 Å and Na at 5.09 Å beneath it as cut"}, "method": {"name": "r²SCAN on a slab, with HSE06 for the band edges that are marked so", "program": "dft", "known_error": "Magnets with a gap are untested, and on ten faces of other crystals ionisation energies were on average 0.8 eV too low in r²SCAN and 0.4 eV off in HSE06, and up to 1.7 and 1.1 too low."}, "notes": ["The slab was started in the crystal's magnetic order, and no other was tried at the face.", "The moments are sizes, for each element's outermost atoms, however deep those lie. Each is within a sphere whose radius is about 0.4 of its atom's shortest bond, so a change in that bond at the face changes the value by that alone.", "The cut isn't flat, but goes round some atoms.", "The cut breaks 19.0 Na–S (2.74 to 3.39 Å) bonds per nm², for the two new faces together.", "The slab's atoms weren't shaken in DFT, so any distortion that orders the orbitals at the face may have been missed. In our tests with a U on six faces whose ions have a choice of orbitals, shaking lowered two surface energies, by 12 and 23%.", "The slab is bare and stoichiometric. A learned potential (PET-OMat) chose its cut and starting positions, from which r²SCAN relaxed it, with its middle held. A reconstruction may have been missed.", "The remaining notes are on the crystal's structure and ground state.", "r²SCAN can choose the wrong magnetic order, or give one to a crystal that really has none."], "caution": "The crystal's structure or ground state is in some doubt; see the notes after the results.", "values": {"surface_energy_J_per_m2": 0.43, "ionisation_energy_eV": 3.09, "electron_affinity_eV": 1.37, "ionisation_energy_hse06_eV": 4.07, "electron_affinity_hse06_eV": 0.81, "gap_at_face_eV": 1.71, "tensile_surface_stress_averaged_over_directions_N_per_m": -0.1, "outer_atoms_move_out_from_slab_middle_A": {"Na": -0.1}, "moment_within_spheres_of_topmost_atoms_μB": {"Co": 2.37}, "their_moment_within_spheres_in_the_crystal_μB": {"Co": 2.35}}, "structure": {"cell": {"a": 8.859, "c": 6.85}, "sites": [["Na", "6c", 0.1472, 0.8528, 0], ["Na", "6c", 0.4696, 0.5304, 0.3273], ["Co", "2b", "1/3", "2/3", 0.7115], ["S", "2b", "1/3", "2/3", 0.0507], ["S", "6c", 0.1893, 0.8107, 0.6044]], "relaxed_in": "r²SCAN", "starting_structure": "a measured one from the Crystallography Open Database", "slab": {"atoms": 132, "thickness_A": 26.6, "surface_cell": {"a": 6.85, "b": 15.34, "gamma": 90.0}}}, "ground_state": {"method": "r²SCAN", "program": "dft", "energy_above_hull_meV_per_atom": 0, "magnetic_order": "antiferromagnetic"}, "notes_on_the_results": {"notes": ["The remaining notes are on the crystal's structure and ground state.", "Without a U, the gap in r²SCAN of a compound with moments on an open d shell can be several times too narrow."]}, "run_times": {"this_property": ["The learned potential PET-OMat, first guess at the structure, which DFT may not use (44 atoms): 10 s on 4 vCPUs (Intel Xeon).", "The learned potential PET-OMat, screening and relaxations of candidate slabs, 4 runs: from 85 s (at most 96 atoms, 1 face) to 7.8 min (at most 200 atoms, 5 faces) on 16 vCPUs, summing to 16 min.", "r²SCAN relaxation in a fixed cell, 6 runs (spin-polarised, cell with vacuum): from 48 s (44 atoms, 6 k-points, 4 steps) to 33 min (132 atoms, 6 k-points, 5 steps) on 16 vCPUs, summing to 43 min.", "r²SCAN single point, 17 runs (spin-polarised): from 18 s (44 atoms, 18 k-points) to 25 min (132 atoms, 6 k-points, cell with vacuum) on 16 vCPUs, summing to 92 min.", "r²SCAN single point (132 atoms, 28 k-points, spin-polarised, cell with vacuum): 33 min on 32 vCPUs (Intel Xeon).", "r²SCAN single point with band energies, 4 runs (spin-polarised): from 19 s (44 atoms, 8 k-points, bands at 1 k-point) to 19 min (132 atoms, 8 k-points, bands at 17 k-points, cell with vacuum) on 16 vCPUs, summing to 29 min.", "HSE06 single point with band energies (44 atoms, 8 k-points, bands at 1 k-point, spin-polarised): 76 s on 32 vCPUs (Intel Xeon).", "HSE06 single point, 2 runs (spin-polarised, cell with vacuum): 2.6 min (44 atoms, 4 k-points) and 3.5 min (88 atoms, 2 k-points) on 16 vCPUs (AMD EPYC).", "HSE06 single point (88 atoms, 4 k-points, spin-polarised, cell with vacuum): 13 min on 32 vCPUs (Intel Xeon).", "Together these used 75 vCPU-hours.", "These runs were for 4 cuts of its faces together."]}}